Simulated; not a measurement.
{"film": "amorphous HfAl₂O₅", "gas": "Ar", "method": "Plane-wave PAW DFT in VASP 6.6.1, at Γ, in fixed periodic cells with one neutral molecule or atom of the gas. The learned potential PET-MAD-S 1.6, with D3, proposed the sites and paths, and chose the optimiser's steps. Any structure here was then relaxed on r²SCAN+rVV10's own forces, with a cutoff of 400 eV and VASP's standard PAW datasets for most non-metals. Those settings also gave the vibrations, and leave multiple bonds such as N₂'s about 1% too long. Energies are single points at those structures, with more accurate datasets and a cutoff of 600 eV, in r²SCAN+rVV10, rev-vdW-DF2, PBE0-D3(BJ) and r²SCAN. The last lacks long-range dispersion, and any of them may prefer another site or path than the first's. Spin is assumed to be absent. Energies have no zero-point or thermal term, unless they say so.", "cells": "The film is modelled by 6 periodic cells, with no surface, which were chosen from 8 for a low energy and a wide gap. First the learned potential PET-MAD-S 1.6 quenched them from the melt at a median of about 70 K/ps, with springs to keep hot anions from pairing. r²SCAN, in an earlier build of our DFT code, then aged each by keeping whichever of over 100 local disturbances lowered it, and r²SCAN+rVV10 relaxed it to zero stress. This case tried 5 of them, with their atoms relaxed again in VASP.", "check_against_measurements": "This case has no verdict of its own. r²SCAN+rVV10's medians, with zero-point energy, were compared with measurements by marks that were set beforehand. Plain, melt-quenched amorphous SiO₂ passes, against silica glass. For He, Ne, H₂, O₂, Ar and N₂ the barriers to diffusion are off by 0.11 eV (14%) on average, and the permeabilities, at 200 to 1,000 °C, by a factor of 5. With Kr too, the permeabilities' activation energies are off by 0.16 eV (19%). Ar's barriers are too high, and O₂'s and N₂'s too low. SiO₂ of ordinary density that was built by bond switching is too open: its permeabilities are about 30 times too high, and their activation energies just miss their mark of 25%. A looser set of four barriers to diffusion, whose real films may differ from these cells, is off by 44%, and misses its mark of 35%. He's in amorphous ZrSiO₄ is within 1%, and water's is too low by under 10% in SiO₂ and by about a quarter in porous SiCOH, but H₂'s in hydrogenated carbon is six times too high. Against membranes that probably have pores or defects, with no mark, the activation energies of He and H₂ in SiC:H are six to eight times too high, and in the most methylated SiCOH, He's is about 20% too high and CO₂'s a third of the measured one. So a deposited film may pass a gas far more easily than these cells do.", "known_errors": "These are of the barrier to permeation in r²SCAN+rVV10, with percentages of the values' mean size. A case's cells scatter by 0.42 eV (37%) on average, as a standard deviation, so a median of five is itself rough. In cells of 22 films, nearly all of light elements, eight k-points or single points in a second code (our DFT code) each moved it by under 0.01 eV (under 1%) on average. Relaxing at the final settings moved it by 0.02 eV (1%), mostly through one cell that fell by a fifth. In the learned potential, eight copies of the cell with one molecule lowered it by 0.04 eV (3%) on average, and by up to 0.12 eV, in the 20 that converged. A harder search from another seed gave the same value, to 0.03 eV, in 24 of 28 cells, a lower one in two, a higher one in one, and no path in one. ", "film_alone": {"atoms_in_a_cell": {"Al": 28, "Hf": 14, "O": 70}, "density_g_per_cm3": 5.81, "median_gap_at_Γ_eV": {"r²SCAN+rVV10": 4.54, "rev-vdW-DF2": 3.98, "PBE0-D3(BJ)": 6.43, "r²SCAN": 4.63}}, "definitions": "A cell's path is the lowest that was found on which the gas can go on without end, in any one direction, through the periodic film. A window is a narrow place between two voids, and a top is a maximum of the energy along a path. The barrier to permeation is the highest top's energy minus the free gas's, and is negative where the whole path lies below that. The barrier to diffusion is that top's energy minus the cell's lowest site's, for a gas that has come to equilibrium among the sites. The gas has to stay whole, with no new covalent bond, though it may bind to a metal's ion, and H₂O, NH₃, HF and H₂ to any cation. Nothing here includes pinholes, cracks, grain boundaries, pores wider than a cell or transport after a reaction, any of which can carry far more in a real film. The potential searched the windows, dropping any hop in which the gas reacts, and it alone shows that a path joins up. DFT converged those of its tops that could be the highest, and their rivals, and then relaxed to both sides of the highest. A ring is a loop of the film's bonds at that top. The gas is followed in straight lines from the top to the minima on both sides, and may cross the smallest ring well before or after the top, which counts only if that ring is still whole. A larger ring is also named if one was found around the gas at the top. A top's lowest vibration is taken for the one along the path, and is left out. The gas's vibrations are harmonic, with the film held. One whose force constant is negative or under 0.05 eV/Å² is listed as soft, and is raised to that wherever it's used. The film's strain energy is that of its atoms as they stand, with the gas taken away, minus the relaxed film's. Two of the film's atoms count as bonded up to 0.33 Å beyond their covalent radii's sum, but not a metal to a metal, Si or Ge, nor two cations that only share an edge. A bond is listed as broken or made only if their distance also changes by more than 0.5 Å.", "cells_with_a_value": 5, "doubts": ["Some of these results are doubtful; see the notes after them."], "median_barrier_to_permeation_eV": {"r²SCAN+rVV10": 5.24, "rev-vdW-DF2": 5.33, "PBE0-D3(BJ)": 5.16, "r²SCAN": 5.54}, "methods_with_dispersion_agree_on_that": {"on_the_sign": true, "spread_eV": 0.17, "as_a_percent_of_r²SCAN+rVV10's": 3}, "median_barrier_to_diffusion_eV": {"r²SCAN+rVV10": 3.79, "rev-vdW-DF2": 3.71, "PBE0-D3(BJ)": 3.64, "r²SCAN": 3.78}, "r²SCAN+rVV10's_medians_with_the_gas's_zero-point_energy_eV": {"permeation": 5.27, "diffusion": 3.79}, "rough_permeability": {"about": "By transition-state theory at each cell's highest top alone: (kT/h) × (q_top/q_gas) × exp(−E/kT) × L²/(3V) ÷ RT. E is the barrier to permeation with no zero-point energy, L the path's repeat and V the cell's volume. q_top is the partition function of the gas's vibrations there, less the lowest, and q_gas the free ideal gas's in a unit volume, both from the bottoms of their wells. Every method takes r²SCAN+rVV10's vibrations. For a dilute gas, the flux through a film is this times the difference in pressure, divided by the thickness. It leaves out other paths and tops, tunnelling, the film's own motion and any change in the film on heating. It's therefore uncertain by a power of ten at best, and by many where the barrier is high, the film is cold or the cells differ.", "median_log10_of_mol_per_m_s_Pa": {"25 °C": {"r²SCAN+rVV10": -103.4, "rev-vdW-DF2": -105.0, "PBE0-D3(BJ)": -102.0, "r²SCAN": -108.5}, "200 °C": {"r²SCAN+rVV10": -70.5, "rev-vdW-DF2": -71.5, "PBE0-D3(BJ)": -69.6, "r²SCAN": -73.7}, "400 °C": {"r²SCAN+rVV10": -53.8, "rev-vdW-DF2": -54.6, "PBE0-D3(BJ)": -53.2, "r²SCAN": -56.1}}, "r²SCAN+rVV10's_in_each_cell": {"25 °C": [-94.4, -103.4, -108.0, -103.6, -97.9], "200 °C": [-64.9, -70.5, -73.4, -70.6, -67.1], "400 °C": [-49.9, -53.8, -55.9, -53.9, -51.4]}}, "by_cell": {"cell 1": {"search": "The potential tried 71 windows and relaxed 62 hops among 46 sites, in 31,432 force calls. The path repeats after 11.0 Å. DFT was run at 1 of its 6 tops, and at 0 of rival paths.", "highest_top": {"energy_above_the_free_gas_eV": {"r²SCAN+rVV10": 4.7, "rev-vdW-DF2": 4.83, "PBE0-D3(BJ)": 4.63, "r²SCAN": 5.0}, "r²SCAN+rVV10": {"it_is": "a converged saddle", "zero-point_energy_above_the_free_gas's_eV": 0.04, "gas's_wavenumbers_per_cm": [300, 370], "nearest_contacts_Å": "Ar···O 2.38, Ar···O 2.43, Ar···Al 2.48, Ar···O 2.48, Ar···O 2.52, Ar···O 2.56", "gas's_Bader_charge": -0.06, "from_its_centre_to_the_untouched_film's_nearest_atom_Å": 1.84, "film's_largest_move_Å": "O 0.62", "film's_strain_energy_eV": 1.7, "film's_bonds_changed": "none", "film's_atoms_within_4_Å_of_that_centre": "O 0.31 -2.03 -1.21; O 0.25 1.78 1.64; Al 1.65 -1.85 -0.04; O 1.77 -0.93 1.47; O -0.97 1.90 -1.34; O -2.34 0.52 0.88; Hf -0.06 -0.34 -2.57; Al -2.41 0.92 -0.84; O -2.08 -0.51 -1.93; Al -1.41 1.44 2.10; Al 1.85 0.98 2.02; Al 0.88 2.79 0.20; O 2.39 1.82 0.45; O 1.72 0.45 -2.49; O -1.98 -1.90 2.14; O 3.06 -1.39 -0.96; Al -0.78 -3.38 -0.95; Al -3.26 -1.05 1.31; O -1.25 0.33 3.44; O 1.71 -3.54 0.42"}}, "barrier_to_diffusion_eV": {"r²SCAN+rVV10": 2.8, "rev-vdW-DF2": 2.77, "PBE0-D3(BJ)": 2.61, "r²SCAN": 2.77}, "the_step_across_that_top_in_r²SCAN+rVV10": {"gas's_move_Å": 4.2, "film's_largest_move_Å": 1.3, "smallest_ring_found_that_the_gas_passes_through": "Al₄HfO₅", "top_above_the_minima_on_its_two_sides,_at_the_relaxations'_settings_eV": [2.14, 1.17]}}, "cell 2": {"search": "The potential tried 71 windows and relaxed 79 hops among 48 sites, in 35,087 force calls. The path repeats after 10.7 Å. DFT was run at 2 of its 7 tops, and at 0 of rival paths.", "highest_top": {"energy_above_the_free_gas_eV": {"r²SCAN+rVV10": 5.24, "rev-vdW-DF2": 5.42, "PBE0-D3(BJ)": 5.16, "r²SCAN": 5.54}, "r²SCAN+rVV10": {"it_is": "the highest of a few structures that were relaxed across the path, as no saddle converged near the proposed one", "zero-point_energy_above_the_free_gas's_eV": 0.04, "gas's_wavenumbers_per_cm": [230, 350], "nearest_contacts_Å": "Ar···Al 2.30, Ar···O 2.44, Ar···O 2.52, Ar···O 2.52, Ar···O 2.76, Ar···O 2.78", "gas's_Bader_charge": -0.06, "from_its_centre_to_the_untouched_film's_nearest_atom_Å": 1.37, "film's_largest_move_Å": "Al 1.17", "film's_strain_energy_eV": 3.31, "film's_bonds_changed": {"broken": {"Al–O": 3, "Hf–O": 1}, "made": {"Al–O": 3, "Hf–O": 1}}, "film's_atoms_within_4_Å_of_that_centre": "Al 0.68 -0.68 2.09; O -0.76 0.90 -2.13; O 1.55 0.90 1.77; O -1.92 -1.62 -0.16; O 1.94 -1.64 1.09; O -0.76 0.43 2.64; Hf 1.20 0.85 -2.45; Hf -2.19 -0.46 -1.86; O 1.94 -0.91 -2.05; O 2.38 1.63 -0.88; O -1.15 2.62 1.31; Al 2.93 1.00 0.72; O -0.51 -2.01 2.41; Al 0.21 1.98 2.61; Al -2.85 -1.79 1.31; O -1.12 -1.77 -3.20; O -3.83 0.45 -0.89"}}, "barrier_to_diffusion_eV": {"r²SCAN+rVV10": 3.79, "rev-vdW-DF2": 3.78, "PBE0-D3(BJ)": 3.64, "r²SCAN": 3.78}, "the_step_across_that_top_in_r²SCAN+rVV10": {"gas's_move_Å": 4.2, "film's_largest_move_Å": 1.3, "smallest_ring_found_that_the_gas_passes_through": "Al₄Hf₂O₆", "top_above_the_minima_on_its_two_sides,_at_the_relaxations'_settings_eV": [3.23, 2.74]}}, "cell 3": {"search": "The potential tried 72 windows and relaxed 104 hops among 66 sites, in 50,697 force calls. The path repeats after 10.5 Å. DFT was run at 4 of its 24 tops, and at 6 of rival paths.", "highest_top": {"energy_above_the_free_gas_eV": {"r²SCAN+rVV10": 5.52, "rev-vdW-DF2": 5.46, "PBE0-D3(BJ)": 5.38, "r²SCAN": 5.85}, "r²SCAN+rVV10": {"it_is": "a converged saddle", "zero-point_energy_above_the_free_gas's_eV": 0.03, "gas's_wavenumbers_per_cm": [220, 310], "nearest_contacts_Å": "Ar···O 2.43, Ar···O 2.51, Ar···O 2.59, Ar···Al 2.65, Ar···Al 2.70, Ar···O 2.80", "gas's_Bader_charge": -0.08, "from_its_centre_to_the_untouched_film's_nearest_atom_Å": 1.09, "film's_largest_move_Å": "O 1.69", "film's_strain_energy_eV": 3.49, "part_of_that_which_stays_once_the_film_is_relaxed_without_the_gas_eV": 0.46, "film's_bonds_changed": {"broken": {"Al–O": 2, "Hf–O": 3}, "made": {"Al–O": 2}}, "film's_atoms_within_4_Å_of_that_centre": "O -2.23 -0.53 -0.79; O 1.25 -0.95 1.96; O 1.52 2.04 0.51; Al 1.03 -0.97 -2.23; Al 1.80 0.86 1.83; O -1.08 2.32 1.14; O 1.13 0.75 -2.47; Al -2.32 1.26 -1.02; O 2.31 -1.33 -1.02; O -1.00 1.94 -1.89; Hf -1.47 -2.46 -0.40; O -0.18 -2.18 -1.89; Al -0.40 -1.26 2.77; O -1.34 -2.34 1.70; O -1.69 -0.01 2.81; Hf 1.77 2.41 -1.50; Al -1.13 1.64 2.73; Hf 2.24 -2.47 0.80; O 0.65 1.31 3.11; Al 0.24 3.46 0.85; O 0.32 -3.66 0.26; Al -3.81 -0.61 0.12; Al -0.24 1.57 -3.54; O -3.73 1.24 0.01"}}, "barrier_to_diffusion_eV": {"r²SCAN+rVV10": 3.69, "rev-vdW-DF2": 3.42, "PBE0-D3(BJ)": 3.58, "r²SCAN": 3.69}, "the_step_across_that_top_in_r²SCAN+rVV10": {"gas's_move_Å": 1.0, "film's_largest_move_Å": 1.2, "top_above_the_minima_on_its_two_sides,_at_the_relaxations'_settings_eV": [0.94, 0.78]}}, "cell 4": {"search": "The potential tried 71 windows and relaxed 202 hops among 67 sites, in 76,901 force calls. The path repeats after 10.7 Å. DFT was run at 5 of its 10 tops, and at 3 of rival paths.", "highest_top": {"energy_above_the_free_gas_eV": {"r²SCAN+rVV10": 5.25, "rev-vdW-DF2": 5.33, "PBE0-D3(BJ)": 5.22, "r²SCAN": 5.57}, "r²SCAN+rVV10": {"it_is": "a converged saddle", "zero-point_energy_above_the_free_gas's_eV": 0.04, "gas's_wavenumbers_per_cm": [250, 320], "nearest_contacts_Å": "Ar···Al 2.41, Ar···O 2.48, Ar···O 2.54, Ar···Al 2.58, Ar···O 2.60, Ar···O 2.62", "gas's_Bader_charge": -0.08, "from_its_centre_to_the_untouched_film's_nearest_atom_Å": 0.97, "film's_largest_move_Å": "O 1.87", "film's_strain_energy_eV": 3.29, "part_of_that_which_stays_once_the_film_is_relaxed_without_the_gas_eV": 1.31, "film's_bonds_changed": {"broken": {"Al–O": 4}, "made": {"Al–O": 3, "Hf–O": 2}}, "film's_atoms_within_4_Å_of_that_centre": "Al 0.78 2.20 0.57; O -0.74 2.33 -0.43; O -1.58 -1.78 -0.88; Al -0.02 -2.58 0.13; O 2.31 1.20 0.04; O -0.58 -1.86 1.75; Al 2.53 -0.49 -0.49; O 1.74 -2.04 -0.15; O -2.57 -0.16 0.82; Al -2.55 -0.20 -1.01; O 0.46 1.99 2.28; O 0.94 1.64 -2.68; O -1.95 0.54 -2.69; Al -0.72 2.49 -2.24; O 2.70 -0.22 -2.17; Al -2.53 -1.71 1.74; O -3.48 1.55 -0.75; O -0.24 -3.77 -1.25"}}, "barrier_to_diffusion_eV": {"r²SCAN+rVV10": 4.1, "rev-vdW-DF2": 3.95, "PBE0-D3(BJ)": 4.04, "r²SCAN": 4.1}, "the_step_across_that_top_in_r²SCAN+rVV10": {"gas's_move_Å": 3.7, "film's_largest_move_Å": 1.3, "smallest_ring_found_that_the_gas_passes_through": "Al₄HfO₅", "top_above_the_minima_on_its_two_sides,_at_the_relaxations'_settings_eV": [0.47, 1.88]}}, "cell 5": {"search": "The potential tried 73 windows and relaxed 133 hops among 60 sites, in 64,186 force calls. The path repeats after 10.9 Å. DFT was run at 6 of its 15 tops, and at 8 of rival paths.", "highest_top": {"energy_above_the_free_gas_eV": {"r²SCAN+rVV10": 4.91, "rev-vdW-DF2": 4.95, "PBE0-D3(BJ)": 4.88, "r²SCAN": 5.22}, "r²SCAN+rVV10": {"it_is": "a converged saddle", "zero-point_energy_above_the_free_gas's_eV": 0.04, "gas's_wavenumbers_per_cm": [270, 350], "nearest_contacts_Å": "Ar···Al 2.35, Ar···Al 2.39, Ar···O 2.46, Ar···O 2.48, Ar···O 2.50, Ar···O 2.52", "gas's_Bader_charge": -0.11, "from_its_centre_to_the_untouched_film's_nearest_atom_Å": 1.89, "film's_largest_move_Å": "O 1.92", "film's_strain_energy_eV": 2.06, "part_of_that_which_stays_once_the_film_is_relaxed_without_the_gas_eV": 0.43, "film's_bonds_changed": {"broken": {"Al–O": 2}, "made": {"Al–O": 3, "Hf–O": 1}}, "film's_atoms_within_4_Å_of_that_centre": "Al -0.34 2.30 0.29; Al 1.06 -1.80 1.17; O -0.73 1.42 1.87; O 0.09 1.98 -1.49; O -0.40 -2.46 0.22; O 2.24 -1.15 0.02; O -1.19 -0.76 -2.14; Al -0.49 -2.27 -1.57; O 0.80 -0.80 2.65; Al -0.99 0.96 -2.54; Al -1.94 0.36 2.57; O 1.04 2.86 1.17; O -2.26 -1.32 2.21; Hf 1.05 1.47 2.95; Al -1.90 -2.69 1.21; O 1.97 -0.10 -2.97; O 1.13 -2.79 -2.00; O 2.85 0.87 2.16; O -1.63 3.43 -0.02; Hf 2.62 1.76 -2.16; Hf 2.92 -1.70 -1.92"}}, "barrier_to_diffusion_eV": {"r²SCAN+rVV10": 3.84, "rev-vdW-DF2": 3.71, "PBE0-D3(BJ)": 3.77, "r²SCAN": 3.84}, "the_step_across_that_top_in_r²SCAN+rVV10": {"gas's_move_Å": 3.5, "film's_largest_move_Å": 0.8, "smallest_ring_found_that_the_gas_passes_through": "Al₄HfO₅", "top_above_the_minima_on_its_two_sides,_at_the_relaxations'_settings_eV": [0.58, 2.83]}}}, "notes_on_the_results": {"doubts": ["At cell 1's lowest site, the film has settled 0.05 eV below its first form, even with the gas taken out, so that energy counts from the settled film.", "The search in cell 4 stopped at its limit, so a lower path is more likely to have been missed there.", "In cell 5, r²SCAN+rVV10 confirmed no saddle at 1 of the path's tops, and slid well aside and below the proposal there, so the value may be too low."]}, "run_times": ["r²SCAN+rVV10 relaxation and vibrations of the free gas, in VASP (1 atoms): 98 s on 16 vCPUs (Intel Xeon).", "single points in r²SCAN+rVV10, then rev-vdW-DF2, then r²SCAN, then PBE0-D3(BJ), in VASP, 17 runs (1 to 113 atoms): 177 to 3,479 s each on 16 vCPUs (AMD EPYC, Intel Xeon).", "r²SCAN+rVV10 relaxation of the film alone, in VASP, 15 runs (112 atoms): 220 to 1,432 s each on 16 vCPUs (AMD EPYC, Intel Xeon).", "the search for sites and paths with the learned potential PET-MAD-S 1.6, 5 runs (113 atoms): 3,734 to 8,102 s each on 16 vCPUs (Intel Xeon).", "r²SCAN+rVV10 relaxation of the gas at a site, in VASP, 11 runs (113 atoms): 211 to 456 s each on 16 vCPUs (AMD EPYC, Intel Xeon).", "r²SCAN+rVV10 search for the saddle at a top, in VASP, 35 runs (113 atoms): 385 to 2,884 s each on 16 vCPUs (AMD EPYC, Intel Xeon).", "r²SCAN+rVV10 relaxations from both sides of the highest top, in VASP, 5 runs (113 atoms): 1,162 to 3,120 s each on 16 vCPUs (AMD EPYC, Intel Xeon).", "single points in r²SCAN+rVV10, in VASP, 10 runs (112 atoms): 301 to 637 s each on 16 vCPUs (AMD EPYC, Intel Xeon).", "r²SCAN+rVV10 vibrations of the gas in the held film, in VASP, 10 runs (113 atoms): 315 to 589 s each on 16 vCPUs (AMD EPYC, Intel Xeon).", "r²SCAN+rVV10 second search for a saddle, with the electrons converged to 1e-7 eV, in VASP, 3 runs (113 atoms): 687 to 1,750 s each on 16 vCPUs (AMD EPYC, Intel Xeon)."]}